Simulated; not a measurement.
{"formula": "MoTeSe", "space_group": "R3m", "property": "Raman spectrum", "method": {"name": "harmonic modes at Γ, from force constants by displacements in r²SCAN+rVV10, and Born charges and Raman tensors by perturbation theory in r²SCAN, with Placzek's formula for a powder's areas at 532 nm and 300 K, off resonance", "program": "The DFT code, with our own scripts for the modes, their symmetries and their areas", "known_error": "In our tests on 40 insulators, half of 110 measured Raman lines were met within 1.4%, and nine in ten within 7%; the line of largest area was the one that is measured strongest in 8 of 10 crystals (whose spectra we took from memory), and no efficiency was set against a measured one."}, "notes": ["Strongest means of largest area. Widths aren't calculated, and a narrow line may stand taller.", "Only a few kinds of bond are examined in naming a mode's motion, so it may also stretch others.", "Polar modes are given at their transverse frequencies, with only the Raman area that is scattered within about 15 cm⁻¹ of those. Their longitudinal and oblique waves scatter at other frequencies, and are left out of the lines, the total and the shares.", "Stability away from Γ wasn't calculated.", "The values leave out spin–orbit coupling.", "The remaining notes are on the crystal's structure and ground state.", "Without spin–orbit coupling, a narrow gap in r²SCAN+rVV10 of a compound of Sb, Te, Hg or Tl can be too wide as well as too narrow."], "caution": "Some of these results are doubtful; see the notes after them.", "values": {"lines_allowed_by_symmetry": 4, "strongest_line_cm-1": 205, "strongest_line_percent_of_area": 84, "strongest_line_efficiency_1e-9_per_cm_per_sr": 8400, "total_efficiency_1e-9_per_cm_per_sr": 10000, "lines": [{"frequency_cm-1": 140, "symmetry": "E", "area_percent_of_strongest": 4, "kinetic_energy_and_motion": "Te 50%, Se 45%"}, {"frequency_cm-1": 205, "symmetry": "A1", "area_percent_of_strongest": 100, "kinetic_energy_and_motion": "Te 52%, Se 42%"}, {"frequency_cm-1": 262, "symmetry": "E", "area_percent_of_strongest": 6, "kinetic_energy_and_motion": "Mo 64%, Se 29%; stretches Mo–Se and Mo–Te"}, {"frequency_cm-1": 322, "symmetry": "A1", "area_percent_of_strongest": 9, "kinetic_energy_and_motion": "Mo 63%, Se 32%; stretches Mo–Se and Mo–Te"}], "optical_modes_by_where_symmetry_allows_them": {"Raman and infrared": "2A1 + 2E"}, "mean_electronic_permittivity": 14.61}, "structure": {"cell": {"a": 3.426, "c": 20.349}, "sites": [["Mo", "3a", 0, 0, 0], ["Te", "3a", 0, 0, 0.4245], ["Se", "3a", 0, 0, 0.2547]], "relaxed_in": "r²SCAN+rVV10", "starting_structure": "a calculated one from the Open Quantum Materials Database"}, "ground_state": {"method": "r²SCAN+rVV10", "program": "dft", "energy_above_hull_meV_per_atom": 25, "magnetic_order": "none"}, "notes_on_the_results": {"notes": ["In the vibration at 205 cm⁻¹, with the largest move of an atom taken as 0.1 Å, the first-order changes of length include +0.04 Å for Mo–Se (2.54 Å long) and +0.08 Å for Mo–Te (2.71 Å long).", "With a least direct gap of only 1.37 eV in r²SCAN+rVV10, the Raman strengths are rough, and in our test a gap of 1.2 eV gave ZnO the wrong strongest line. They grow fast as a gap narrows, so any error in the gap shows in them, and a laser of 2.33 eV that is near the real gap, or above it, gives other strengths, by resonance."]}, "run_times": {"this_property": ["r²SCAN+rVV10 finite-difference Γ-point phonons with their ground state (3 atoms, 432 k-points): 23 s on 16 vCPUs (Intel Xeon).", "r²SCAN DFPT permittivity and Born charges with their ground state (3 atoms, 432 k-points, further k-points of its own for the field's response): 22 s on 4 vCPUs (AMD EPYC).", "r²SCAN DFPT Raman tensors and χ⁽²⁾ with their ground state (3 atoms, 7×7×7 k-mesh, 10×10×10 k-mesh for the density and further k-points of its own for the field's response): 2.0 min on 16 vCPUs (Intel Xeon).", "Together these used 40 vCPU-minutes."]}}